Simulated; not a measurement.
{"material": "Au₇In₃ with Fe on 21 of 42 Au sites and Pb on 4 of 18 In sites", "family": "alloyed compounds of solder joints and wire bonds", "design": {"compound": "Au7In3", "pad_additive": "Fe", "pad_percent": 50, "solder_additive": "Pb", "solder_percent": 20}, "method": "r²SCAN with PAW at 550 eV and 0.25 eV of Methfessel–Paxton smearing, on a k-mesh that stands for a block about 54 Å wide (80 Å for cells of up to eight atoms). The cell and atoms are relaxed within their starting symmetry, from a measured structure or a listed one that a learned potential may have relaxed. Additives sit where the learned potential PET-MAD, by relaxing candidates, finds them lowest. The elements and rivals were relaxed beforehand in the same way. Where a crystal has no moments and its bands overlap by under 0.4 eV, its gap is given too, in r²SCAN and HSE06, without spin–orbit coupling.", "check_against_measurements": {"summary": "For plain compounds the change of volume passed its check against diffraction, where differences between two missed by 1.6 percentage points (root mean square, 106 crystals), or 2.1 for those of Fe and Co (19). So did an additive's effect on it in alloys without Fe or Co, missing by 0.8 in 10 series. The heat was compared with calorimetry on 52 crystals, and on 11 additions, whose effects it missed by 3.7 kJ for each mole of atoms, against a bar of 2.5, and the energy above rivals is unchecked.", "properties": {"change of volume": {"bar": "missed, with an error in an additive's effect of 1.01 percentage points in alloys with Fe or Co, the only ones that missed, against a bar of 1 and 1.7 for predicting no change", "least_change_taken_as_resolved": "2.2 percentage points"}, "heat of reaction": {"bar": "missed, with an error in a change of 11 kJ for each mole of atoms, against a bar of 8 and 27 for predicting no change", "least_change_taken_as_resolved": "11.1 kJ/mol of atoms"}}}, "no_result": "The crystal did not come to rest.", "run_times": ["search of arrangements with the learned potential PET-MAD (60 atoms): 4,890 s on 16 vCPUs (AMD EPYC).", "r²SCAN relaxation of the cell, 3 runs (60 atoms): 5,620 to 14,739 s each on 60 vCPUs (AMD EPYC)."]}